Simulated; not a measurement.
{"formula": "SbClF10", "space_group": "Pbcm", "property": "Bader charges", "method": {"name": "r²SCAN+rVV10, with Bader's analysis of the density", "program": "our DFT code", "known_error": "In our tests on over 100 crystals, our DFT code's and VASP's mean charges of an element differed by 0.01 e in the median, and by about 0.3 e at most, in perchlorates, where our DFT code's match a calculation with all the electrons."}, "notes": ["Sites are numbered by element in the order of the structure's list, and are given only where an element's atoms differ by 0.05 e or more.", "A Bader charge is not an oxidation state: in a salt it's usually smaller, and in an alloy it also counts how the atoms share the space.", "Our own script averages the atoms' charges, and gives any maximum of the density on a bond between two like atoms of a non-metal or metalloid to those atoms.", "The values leave out spin–orbit coupling.", "The remaining notes are on the crystal's structure and ground state.", "In a crystal of molecules, the gap in r²SCAN+rVV10 was typically 35 to 45% narrower than by G₀W₀ in our tests."], "structure": {"cell": {"a": 5.893, "b": 15.046, "c": 7.707}, "sites": [["Sb", "4d", 0.097, 0.143, 0.25], ["Cl", "4d", 0.4068, 0.8439, 0.25], ["F", "4d", 0.1021, 0.5453, 0.25], ["F", "4d", 0.1565, 0.7238, 0.25], ["F", "4d", 0.1925, 0.9044, 0.25], ["F", "4d", 0.2948, 0.2448, 0.25], ["F", "4d", 0.355, 0.0693, 0.25], ["F", "4d", 0.4057, 0.4168, 0.25], ["F", "8e", 0.0946, 0.1468, 0.0064], ["F", "8e", 0.4059, 0.6513, 0.5359]], "relaxed_in": "r²SCAN+rVV10", "starting_structure": "a calculated one from the Materials Project"}, "values": {"mean_charges_e": {"Sb": 3.4, "Cl": 2.28, "F": -0.57}, "charges_of_unlike_sites_e": {"F1": -0.7, "F2": -0.7, "F3": -0.34, "F4": -0.7, "F5": -0.71, "F6": -0.33, "F7": -0.7, "F8": -0.41}, "mean_basin_volumes_Å3": {"Sb": 8.2, "Cl": 7.9, "F": 14.7}}, "ground_state": {"method": "r²SCAN+rVV10", "program": "our DFT code", "energy_above_hull_meV_per_atom": 0, "magnetic_order": "none"}, "notes_on_the_results": {"notes": ["The basins leave out 4% of the cell, where the density is under 0.001 electrons per bohr³."]}, "run_times": {"this_property": ["Our DFT code, r²SCAN+rVV10 single point with Bader charges (48 atoms, 60 k-points): 39 s on 16 vCPUs (Intel Xeon)."]}}